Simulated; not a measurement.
{"subject": "Segregation of C in place of Si to the coincidence interface of B20 CoSi(001) with N-terminated TiN(111)", "series": ["Guests in place of Si at the coincidence interface of B20 CoSi(001) with N-terminated TiN(111), in which the guest changes", "C in place of Si at the interfaces of CoSi (B20), in which the other material or the faces that meet changes"], "method": "Plane-wave PAW r²SCAN, at a cutoff of 510 eV, with no spin–orbit coupling, zero-point energy or entropy. The periodic cell has 249 sites and one guest for every 1.15 nm² of the interface, 8.8 Å from its images. Its size is fixed, and its second interface, whose atoms are held, is 13.5 Å away across the CoSi. The learned potential PET-MAD proposed forms at the interface from 81 starts. r²SCAN relaxed 9 of those forms, mostly the likeliest to be lowest. The perfect crystal, in a cell of 128 sites, was searched likewise. Throughout, the perfect crystal included, the guest replaces one Si atom. It may prefer another sort of site, which isn't compared here. A guest beside a vacancy wasn't tried, and a large one may lie lower there. Nor was it tried on the sites of the TiN or inside that, where it may lie lower. Relaxations ran to 0.015 eV/Å, looser than the program's default, on 3 k-points with a Gaussian smearing of 0.25 eV. Each energy is a single point on 24 k-points, at a smearing of 0.15 eV, with a search for lower electronic states, extrapolated to no smearing. In those the program solves a few k-points and interpolates to the rest, which isn't its default, and the search's trials take a coarser mesh. The other cells' meshes are about as dense. The other methods are such single points on r²SCAN's lowest structures, scaled to their own volume of CoSi: PBEsol (480 eV, lengths × 1.0007) and RPBE (480 eV, lengths × 1.0174). Neighbours are an element's atoms up to 1.25 times as far as its nearest. A segregation energy is a form's energy less that of the guest's lowest form in the perfect crystal, so a negative one means that the interface binds it. Whether the guest would dissolve or precipitate isn't tested.", "known_errors": "In our tests on 6 cases at interfaces, twice the area moved the lowest segregation energy by 0.04 eV on average (8% of the mean size, and at most 0.11 eV), and the change in the work of separation by 0.07 eV on average (8% of the mean size, and at most 0.18 eV). Harder searches on other potentials found a form over 0.05 eV lower, in the bulk or at the interface, in none of 20 random cases, and on the faces in 4 of 20. None of those tests had a compound wire or SiO2. ", "lab_check": "Too few measurements could be compared to pass or fail our segregation energies at interfaces. Against the only one, a loosely measured enthalpy at Al's interface with Al₂O₃, r²SCAN bound the guest too weakly, by 57% of the measured size.", "clean_interface": {"method": "r²SCAN", "surface_cells_of_wire_and_partner": [6, 15], "angle_between_their_shortest_lattice_vectors_deg": 0.0, "wire_strain_percent": 0, "partner_principal_strains_percent": [1.5, -2.4], "wire_thickness_A": 13.5, "partner_thickness_A": 8.8, "wire_atoms_in_a_full_layer": 24, "wire_atoms_added_at_the_interface": 0, "wires_outer_layers": [{"atoms": 24, "spacing_from_the_partners_first_layer_A": 2.03}], "pairs_across_the_interface": {"Co-N": {"shortest_A": 1.83, "within_2.36_A": {"pairs_per_nm2": 7.8, "mean_A": 1.98}}, "Co-Ti": {"shortest_A": 2.67, "within_3.43_A": {"pairs_per_nm2": 9.5, "mean_A": 3.05}}, "Si-N": {"shortest_A": 1.73, "within_2.18_A": {"pairs_per_nm2": 6.9, "mean_A": 1.8}}, "Si-Ti": {"shortest_A": 2.82, "within_3.25_A": {"pairs_per_nm2": 9.5, "mean_A": 3.06}}}, "work_of_separation_J_m2": 1.67, "work_of_adhesion_against_a_perfect_face_J_m2": 1.67, "work_of_parting_one_layer_within_the_wire_J_m2": 3.31, "doubts": ["Some of these results are doubtful; see the notes after them."], "found_by": "learned potentials' searches over translations and the number of the wire's formula units, with the lowest forms relaxed in r²SCAN. The orientation and termination were chosen, and the interface was kept sharp.", "notes_on_the_results": {"doubts": ["It has an electronic state 0.53 eV a cell below the one in which it was relaxed."]}}, "doubts": ["Some of these results are doubtful; see the notes after them."], "in_the_perfect_crystal": [{"form": "in place of Si", "r²SCAN": {"site_without_the_guest": {"neighbours": "7 Co at a mean 2.35 Å and 6 Si at a mean 2.71 Å", "Voronoi_volume_A3": 10.6}, "guest_to_neighbours_A": {"Co": [2.01, 2.01, 2.01, 2.07], "Si": [2.68, 2.68, 2.68, 2.84, 2.84, 2.84]}, "guest_Voronoi_volume_A3": 9.4, "largest_move_of_the_host_A": 0.43, "guest_Bader_charge_e": -0.76}}], "at_the_interface": [{"form": "in place of Si, 0.5 Å from the plane", "such_places_per_nm2": 0.87, "r²SCAN": {"site_without_the_guest": {"neighbours": "1 N at a mean 1.83 Å, 5 Co at a mean 2.45 Å and 3 Si at a mean 2.71 Å", "Voronoi_volume_A3": 10.8}, "guest_off_that_site_A": 1.3, "guest_to_neighbours_A": {"N": [1.29]}, "guest_Voronoi_volume_A3": 10.3, "largest_move_of_the_host_A": 0.18, "guest_Bader_charge_e": -0.26, "segregation_energy_eV": -2.1}}, {"form": "in place of Si, 0.4 Å from the plane", "such_places_per_nm2": 0.87, "r²SCAN": {"site_without_the_guest": {"neighbours": "1 N at a mean 1.82 Å and 5 Co at a mean 2.41 Å", "Voronoi_volume_A3": 10.6}, "guest_off_that_site_A": 0.89, "guest_to_neighbours_A": {"N": [1.34]}, "guest_Voronoi_volume_A3": 7.6, "largest_move_of_the_host_A": 1.36, "guest_Bader_charge_e": -0.26, "segregation_energy_eV": -2.01}}, {"form": "in place of Si, 0.4 Å from the plane", "such_places_per_nm2": 0.87, "r²SCAN": {"site_without_the_guest": {"neighbours": "1 N at a mean 1.73 Å and 5 Co at a mean 2.42 Å", "Voronoi_volume_A3": 10.9}, "guest_off_that_site_A": 1.07, "guest_to_neighbours_A": {"N": [1.28]}, "guest_Voronoi_volume_A3": 9.7, "largest_move_of_the_host_A": 0.25, "guest_Bader_charge_e": 0.37, "segregation_energy_eV": -1.84}}, {"form": "in place of Si, 0.5 Å from the plane (the tightest site)", "such_places_per_nm2": 0.87, "r²SCAN": {"site_without_the_guest": {"neighbours": "1 N at a mean 1.81 Å and 5 Co at a mean 2.34 Å", "Voronoi_volume_A3": 10.5}, "guest_off_that_site_A": 0.96, "guest_to_neighbours_A": {"N": [1.29]}, "guest_Voronoi_volume_A3": 9.0, "largest_move_of_the_host_A": 0.25, "guest_Bader_charge_e": 0.35, "segregation_energy_eV": -1.66}}, {"form": "in place of Si, 0.3 Å from the plane", "such_places_per_nm2": 0.87, "r²SCAN": {"site_without_the_guest": {"neighbours": "1 N at a mean 1.77 Å and 5 Co at a mean 2.44 Å", "Voronoi_volume_A3": 10.9}, "guest_off_that_site_A": 1.22, "guest_to_neighbours_A": {"N": [1.21]}, "guest_Voronoi_volume_A3": 11.3, "largest_move_of_the_host_A": 0.21, "guest_Bader_charge_e": 0.66, "segregation_energy_eV": -1.56}}, {"form": "in place of Si, 0.5 Å from the plane", "such_places_per_nm2": 0.87, "r²SCAN": {"site_without_the_guest": {"neighbours": "1 N at a mean 1.78 Å and 5 Co at a mean 2.34 Å", "Voronoi_volume_A3": 10.6}, "guest_off_that_site_A": 0.9, "guest_to_neighbours_A": {"N": [1.29]}, "guest_Voronoi_volume_A3": 9.2, "largest_move_of_the_host_A": 0.37, "guest_Bader_charge_e": 0.32, "segregation_energy_eV": -1.45}}, {"form": "in place of Si, 0.4 Å from the plane (the roomiest site)", "such_places_per_nm2": 0.87, "r²SCAN": {"site_without_the_guest": {"neighbours": "1 N at a mean 1.80 Å and 5 Co at a mean 2.46 Å", "Voronoi_volume_A3": 11.7}, "guest_off_that_site_A": 0.86, "guest_to_neighbours_A": {"N": [1.29]}, "guest_Voronoi_volume_A3": 10.2, "largest_move_of_the_host_A": 0.23, "guest_Bader_charge_e": 0.34, "segregation_energy_eV": -1.23}}], "lowest_form": {"segregation_energy_eV": {"r²SCAN": -2.1, "PBEsol": -1.47, "RPBE": -1.78}, "agreement": "The methods agree on the sign. In r²SCAN, PBEsol and RPBE the interface binds the guest. They span 0.63 eV, or 30% of the largest."}, "cohesion": {"method": "The cell is parted between its two materials by 13 Å of vacuum, with a dipole correction, and relaxed. The change in the work of separation is the guest's energy on the faces less that in its lowest form at the interface (Rice and Wang's measure), so a positive one strengthens it and a negative one embrittles it. This is ideal brittle parting, with no plasticity, and it matters only as far as the guest gathers there. r²SCAN relaxed 5 of the potential's forms on the faces. The two materials stay joined at the cell's second interface.", "lab_check": "This sort missed its lab check, of the sign of a guest's effect on adhesion. With the guest in the lowest form that counted on either face, r²SCAN (in some cases r²SCAN+rVV10) had the right sign in 12 of 13 cases where it lowers a measured adhesion, and in 6 of 11 where it raises one (3 of 11 before we found values on oxides' faces unsound, and stopped counting them). With the guest kept on the wire's face those were 9 of 13 and 9 of 11. Most of the measurements are loose, and a bare face can be far more reactive than a real one.", "doubts": ["Some of these results are doubtful; see the notes after them."], "with_the_guest_on_the_face_of_the_wire": {"form": "in place of Si, 0.3 Å beneath the outermost plane of the face of CoSi, though open to the vacuum", "r²SCAN": {"site_without_the_guest": {"neighbours": "5 Co at a mean 2.35 Å and 3 Si at a mean 2.66 Å"}, "guest_off_that_site_A": 0.57, "guest_to_neighbours_A": {"Co": [1.84, 1.95, 1.98, 1.99], "Si": [2.36, 2.89]}, "largest_move_of_the_host_A": 0.35, "guest_Bader_charge_e": -0.89, "change_in_work_function_eV": -0.01, "segregation_energy_eV": -1.44}, "change_in_work_of_separation_eV_per_guest": {"r²SCAN": 0.66, "PBEsol": 0.1, "RPBE": 0.43}, "at_this_coverage": {"r²SCAN": {"J_m2": 0.09, "percent_of_the_clean_work": 5.5}}, "agreement": "The methods agree on the sign. In r²SCAN, PBEsol and RPBE it raises the work of separation of the interface. They span 0.56 eV, or 85% of the largest."}, "with_the_guest_on_the_face_of_the_other_material": {"form": "0.5 Å beyond the outermost plane of the face of TiN, with one Si site left empty on the other face", "r²SCAN": {"site_without_the_guest": {"neighbours": "5 Co at a mean 2.35 Å and 3 Si at a mean 2.66 Å"}, "guest_to_neighbours_A": {"N": [1.24, 1.24]}, "largest_move_of_the_host_A": 0.44, "guest_Bader_charge_e": 1.57, "change_in_work_function_eV": -0.58, "segregation_energy_eV": -1.24}, "change_in_work_of_separation_eV_per_guest": {"r²SCAN": 0.86, "PBEsol": 0.16, "RPBE": 0.59}, "at_this_coverage": {"r²SCAN": {"J_m2": 0.12, "percent_of_the_clean_work": 7.2}}, "agreement": "The methods agree on the sign. In r²SCAN, PBEsol and RPBE it raises the work of this parting, which isn't the easiest. They span 0.70 eV, or 81% of the largest."}, "notes_on_the_results": {"doubts": ["In r²SCAN and RPBE, on the faces, the cell without the guest is magnetic, which may be an artefact."]}}, "structure": {"about": "The lowest form at the interface, relaxed in r²SCAN, in Å, from the guest outwards. The interface is normal to z.", "cell": [[8.764, 0.0, 0.0], [-4.382, 13.147, 0.0], [0.747, -0.185, 22.295]], "atoms": "C 0.00 0.00 0.00; N 0.13 0.06 1.28; Si -0.05 -1.27 -1.33; Co -0.91 0.89 -1.36; Co -2.16 -1.33 -0.31; Co 2.36 -1.16 -0.30; Ti -1.33 0.98 2.41; Ti 1.68 0.94 2.29; N -2.75 0.01 1.17; Ti 0.17 -1.78 2.42; N -1.28 -2.57 1.21; Si -3.00 0.83 -0.41; N -1.32 2.67 1.33; N 1.60 -2.60 1.14; N 3.04 -0.07 1.22; Si 2.14 -0.30 -2.53; N 1.63 2.63 1.33; Si -0.07 3.16 -1.28; Si -2.22 -0.39 -2.63; Co 1.31 1.89 -2.60; Co 0.02 -0.33 -3.48; Co -2.10 2.93 -0.41; Co 2.01 3.03 -0.42; Si 1.37 -3.38 -0.44; Co -0.91 -3.43 -1.18; Co 1.29 -2.48 -2.57; N -1.29 -0.86 3.59; Ti -2.72 -1.73 2.29; Co 3.61 0.97 -1.34; Si -0.84 1.84 -3.46; N 0.18 1.77 3.61; N 1.65 -0.89 3.57; Ti 3.13 -1.77 2.20; Ti 0.16 3.49 2.37; Si -0.88 -2.60 -3.42; Co -3.09 1.88 -2.57; Si 4.38 -1.16 -1.27; Co -3.08 -2.52 -2.57; Ti 0.18 0.03 4.80; N -2.78 1.76 3.63; Ti -4.28 0.84 2.33; Ti -1.26 -4.30 2.21; N 0.19 -3.51 3.56; Co 3.42 -3.37 -1.47; Ti -2.73 3.51 2.33; N 3.09 1.74 3.62; Si 1.34 1.03 -4.79; N -4.24 2.62 1.36; Ti 3.07 3.57 2.30; Ti 1.68 -4.42 2.28; Si 2.23 4.05 -2.50; Si 3.54 1.88 -3.39; Si -2.30 3.99 -2.58; Si 1.01 5.20 -0.29; Co 2.18 -1.21 -4.74; Si -4.46 2.98 -0.38; Co 0.04 4.09 -3.49; Co -2.19 -1.25 -4.77; N 0.26 5.25 1.31; N 0.21 -5.37 1.27; Ti -2.74 0.00 4.81; N 4.63 -2.78 1.25; Si 3.54 -2.52 -3.49; Si -0.12 -5.56 -0.52; Co -4.35 -0.29 -3.50; Co -0.99 5.32 -1.42; Ti -1.27 -2.62 4.81; Ti -1.30 2.64 4.87; Ti 1.65 -2.61 4.78; N -2.71 -3.50 3.62; Ti 3.08 -0.04 4.84; Si -0.05 -1.19 -5.62; Ti 1.65 2.63 4.83; Si -3.05 1.02 -4.80; Co -0.92 0.95 -5.66; Si 2.08 -4.78 -2.57; Si -2.23 -4.74 -2.55; Co -0.01 -4.70 -3.47; N -1.28 4.39 3.66; N 4.55 -0.90 3.57; N 3.09 -3.51 3.61; Si -2.97 5.11 -0.31; N 1.65 4.39 3.66; Co 2.29 -5.52 -0.29; Si 1.31 -3.37 -4.80; Co -2.44 -5.52 -0.38; Co 2.20 3.18 -4.72; Co -2.20 3.17 -4.74; N -2.77 5.28 1.40; N -1.29 0.86 6.04; N 0.20 -1.75 6.01; N 3.15 -5.30 1.35; N 1.67 0.88 6.03; Si 5.39 -3.34 -0.30; Si -0.05 3.21 -5.60; Si -3.06 -3.38 -4.81; Ti -1.23 6.16 2.32; Co -0.92 -3.43 -5.68; Co 3.46 0.97 -5.65; Ti 4.57 -4.42 2.44; Co 1.27 6.22 -2.47; Ti 1.70 6.19 2.33; N -2.74 -1.75 6.04; Ti -4.19 2.63 4.86; Co -4.38 4.13 -3.49; N 3.10 -1.74 6.01; N 0.20 3.53 6.09; Si 4.27 -5.51 -1.26; Ti 0.21 -5.20 4.80; N -4.21 4.37 3.69; Ti 4.57 -2.63 4.81; Si -0.88 6.24 -3.42; Ti 0.20 5.25 4.89; Si 4.32 -1.18 -5.63; N -1.27 -6.14 3.67; Co 1.26 1.88 -6.93; Co 4.39 -4.70 -3.49; Si 2.13 -0.37 -6.99; Si 1.33 5.42 -4.75; N 1.67 -6.14 3.64; Si -2.24 -0.37 -6.99; Ti 0.21 1.71 7.23; N -4.22 0.88 6.06; Co -3.25 6.31 -2.26; Ti -1.27 -0.86 7.30; Co 3.45 -3.42 -5.68; Co 1.25 -2.52 -6.95; N -1.26 -4.34 6.04; N -2.75 3.48 6.13; Co -5.38 5.27 -0.67; Ti 1.63 -0.93 7.39; N 1.66 -4.38 6.03; Co -2.20 -5.62 -4.71; Co 2.16 -5.61 -4.74; Ti -2.72 5.25 4.91; N 3.10 3.53 6.12; N -5.61 5.28 1.31; Co -3.13 1.88 -6.92; Si -4.44 3.22 -5.59; Ti -4.22 6.13 2.47; Co -0.94 5.37 -5.64; Ti 3.10 -5.30 4.89; Si -3.09 5.43 -4.76; Co 0.00 -0.33 -7.87; Si -0.07 -5.56 -5.59; Ti -2.70 1.68 7.36; Co -3.14 -2.52 -6.96; Si -0.87 1.82 -7.79; N 6.02 -5.25 1.40; Ti 0.25 -3.56 7.35; Ti 3.03 1.80 7.38; N 0.18 0.00 8.27; Si -0.86 -2.56 -7.85; Si 2.13 4.03 -6.95; Si -2.27 4.05 -6.96; N 4.57 -6.17 3.66; Ti 3.09 -3.49 7.22; Ti -2.69 -3.52 7.39; Ti -1.29 4.32 7.40; Si 2.11 -4.72 -7.01; Ti 4.60 -0.86 7.36; Si 3.50 1.82 -7.78; Si -2.26 -4.74 -6.98; N -1.27 6.12 6.15; N 4.59 -4.38 6.06; Si -5.28 6.22 -3.23; N 1.64 6.14 6.10; N -2.75 -0.04 8.37; Co -0.02 4.07 -7.82; N -1.21 2.46 8.39; Ti 1.69 4.42 7.47; N -1.19 -2.60 8.37; N 3.08 0.03 8.34; N 1.70 -2.64 8.37; Si 3.47 -2.57 -7.84; N 1.59 2.71 8.42; Si 4.31 -5.56 -5.61; Co -4.41 -0.33 -7.85; Ti -5.67 5.24 4.89; Co -0.02 -4.67 -7.89; Si 1.31 0.97 -9.21; Ti 6.04 -5.26 4.84; Co 1.25 6.27 -6.91; Co -5.32 5.37 -5.64; Co 2.16 -1.28 -9.11; Co -2.17 -1.24 -9.12; Ti -4.18 4.35 7.39; Ti -1.26 -6.09 7.25; N -4.16 6.14 6.08; Si -3.07 1.00 -9.11; N 0.19 -5.26 8.29; N 4.53 -2.64 8.30; Co -2.20 3.17 -9.07; Co 2.18 3.14 -9.09; Co -4.40 4.10 -7.82; Co -3.13 6.28 -6.93; N -4.20 2.63 8.54; Ti 1.68 -6.24 7.52; Si -0.90 6.23 -7.80; N 0.15 5.23 8.57; Si 1.26 -3.36 -9.38; Co -0.94 1.00 -9.99; Co 0.47 -0.23 10.10; Co 4.34 -4.68 -7.87; Si -0.44 1.89 9.96; Si 0.00 -1.16 -10.12; Si -3.08 -3.39 -9.18; Si -0.47 -2.51 9.98; N -2.73 5.19 8.51; N 3.14 -5.14 8.44; Si 2.79 -0.30 10.09; Si -0.07 3.19 -9.99; Ti 4.60 -6.10 7.40; Co 3.42 0.96 -10.03; Si 1.32 5.38 -9.09; Co 0.87 3.82 9.98; Co -3.59 -0.26 10.11; Co -0.94 -3.36 -10.16; Co 1.86 -2.59 10.36; Co -2.20 -5.60 -9.11; Co 2.16 -5.60 -9.13; Si 4.23 -1.14 -10.02; Si -1.58 -0.51 10.99; Si -3.10 5.44 -9.20; Si 4.30 -2.44 10.01; Si -4.48 1.84 10.14; Co 0.47 -4.99 10.07; Si -5.27 6.24 -7.79; Co -3.63 4.00 9.97; Co 2.04 1.72 11.03; Si -4.48 3.25 -9.95; Co -0.95 5.31 -10.04; Co 3.28 -3.47 -10.37; N -5.58 5.42 8.43; Si -0.06 -5.56 -10.05; N 6.08 -5.21 8.34; Si 2.78 -4.94 10.22; Co -2.47 -2.66 11.12; Co -3.16 1.94 -11.11; Si -1.55 3.83 11.00; Si -0.10 6.03 10.14; Si 2.89 3.82 10.98; Si -1.60 -4.98 10.95; Si 4.24 -5.51 -10.03; Co 5.19 -4.98 9.97; Co -5.31 5.37 -10.03; Si -4.88 6.00 10.00; Co -2.37 6.07 10.87; Co 1.20 6.22 -11.11"}, "notes_on_the_results": {"doubts": ["r²SCAN gives CoSi moments here that are probably that functional's error, and which have moved its values at such interfaces by up to about 30%. So the other methods are the better guide.", "In r²SCAN, at the interface, the final single point has forces of up to 0.51 eV/Å, so the form may lie somewhat lower.", "In r²SCAN and RPBE, at the interface, the cell without the guest is magnetic, which may be an artefact."]}, "run_times": ["relaxations with the learned potential PET-MAD, which propose the guest's sites, 3 runs (128 to 249 atoms): 89 to 821 s each on 16 vCPUs (AMD EPYC, Intel Xeon).", "r²SCAN relaxation, 3 runs (128 atoms): 131 to 306 s each on 8 vCPUs (AMD EPYC).", "r²SCAN single point, with a search for lower electronic states, in the DFT code, 3 runs (128 to 249 atoms): 32 to 436 s each on one H200.", "r²SCAN single point, with a search for lower electronic states, in the DFT code (128 atoms): 814 s on 16 vCPUs (Intel Xeon).", "PBEsol stresses of the perfect crystal, for its lattice, in the DFT code (8 atoms): 11 s on 16 vCPUs (AMD EPYC).", "PBEsol single point, with a search for lower electronic states, in the DFT code (128 atoms): 221 s on 16 vCPUs (AMD EPYC).", "PBEsol single point, with a search for lower electronic states, in the DFT code, 3 runs (128 to 249 atoms): 21 to 63 s each on one H200.", "RPBE stresses of the perfect crystal, for its lattice, in the DFT code (8 atoms): 11 s on 16 vCPUs (AMD EPYC).", "RPBE single point, with a search for lower electronic states, in the DFT code (128 atoms): 234 s on 16 vCPUs (AMD EPYC).", "RPBE single point, with a search for lower electronic states, in the DFT code, 5 runs (128 to 249 atoms): 24 to 195 s each on one H100.", "r²SCAN relaxation (249 atoms): 18 s on one H200.", "r²SCAN relaxation, 9 runs (249 atoms): 301 to 1,381 s each on 16 vCPUs (AMD EPYC, Intel Xeon).", "r²SCAN relaxation, 10 runs (249 atoms): 18 to 74 s each on one H100.", "r²SCAN single point, with a search for lower electronic states, in the DFT code, 9 runs (249 atoms): 89 to 383 s each on one H100.", "PBEsol single point, with a search for lower electronic states, in the DFT code, 3 runs (249 atoms): 44 to 86 s each on one H100.", "RPBE single point, with a search for lower electronic states, in the DFT code (249 atoms): 125 s on one H200."]}